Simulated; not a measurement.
{"formula": "Bi2ZnFeO6", "space_group": "P4mm", "property": "altermagnetism and spin splitting", "method": {"name": "r²SCAN+U (U = 2.5 eV on Fe)", "program": "dft", "known_error": "Its classing of a given order agreed with a second analysis for all 137 antiferromagnets in our tests, so it is as sure as the calculated order and structure."}, "notes": ["In the calculated order, spins are opposed in all of the Fe–Fe pairs at 4.77 Å and in none at 5.21 Å. The real crystal's pattern can be another.", "The values leave out spin–orbit coupling.", "The remaining notes are on the crystal's structure and ground state.", "r²SCAN+U can choose the wrong magnetic order, or give one to a crystal that really has none."], "caution": "The crystal's structure or ground state is in some doubt; see the notes after the results.", "structure": {"cell": {"a": 5.205, "c": 4.771}, "sites": [["Bi", "2c", 0.5, 0, 0], ["Zn", "1a", 0, 0, 0.4616], ["Fe", "1b", 0.5, 0.5, 0.4149], ["O", "1a", 0, 0, 0.858], ["O", "1b", 0.5, 0.5, 0.8047], ["O", "4d", 0.2561, 0.2561, 0.2935]], "relaxed_in": "r²SCAN+U (U = 2.5 eV on Fe)", "starting_structure": "a calculated one from the Alexandria database"}, "values": {"is_altermagnet": false, "largest_spin_moment_within_a_sphere_μB": 3.37}, "ground_state": {"method": "r²SCAN+U", "program": "dft", "energy_above_hull_meV_per_atom": 101, "magnetic_order": "antiferromagnetic"}, "notes_on_the_results": {"notes": ["It isn't an altermagnet, since a translation takes one spin's atoms to the other's, which makes the two spins' bands the same at every k-point. None of the orders that were searched is one.", "The remaining notes are on the crystal's structure and ground state.", "The Fe ions lie on a symmetry axis and, by a rough count from the net moment, may have their d level partly filled, and no run started from a Jahn–Teller distortion that alternates from ion to ion. So r²SCAN+U could have missed a gap that needs such a distortion, or an order of the orbitals or charges.", "The crystal comes out as a metal with its U, which suits insulators: a U favours moments, and an order of charges or orbitals that would open a gap can be missed."]}}